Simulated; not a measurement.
{"formula": "Mn3Ga2Cr12Se24", "space_group": "I-4m2", "property": "refractive index and optical absorption", "method": {"name": "r²SCAN by independent particles, moved to HSE06's gap, without excitons, local fields, phonons or spin–orbit coupling", "program": "dft", "known_error": "We have no test on magnets, and in our tests on 54 other crystals with direct gaps over 1.2 eV, it missed the refractive index measured below the gap by 3% on average."}, "notes": ["In a magnet one shift for all transitions is crude, and those within an ion's own shell, which colour many such crystals, are missing.", "HSE06 can open a false gap in a magnetic chalcogenide, pnictide or intermetallic compound of V, Cr, Fe, Co or Ni that is really a metal, or make a real gap far too wide: in one of our tests three times the measured one.", "The onsets share the error of HSE06's gap. In our tests on 44 magnetic insulators of 3d metals, HSE06 missed the measured gap, mostly an edge of absorption, by 0.7 eV on average, and was usually too wide.", "Coordinates of k are in the reciprocal axes of the conventional cell.", "The remaining notes are on the crystal's structure and ground state.", "r²SCAN can choose the wrong magnetic order, or give one to a crystal that really has none."], "caution": "The crystal's structure or ground state is in some doubt; see the notes after the results.", "values": {"refractive_index_at_long_wavelengths": 3.1, "electronic_permittivity": 9.62, "refractive_index_at_589_nm": 3.8, "refractive_index_at_589_nm_by_polarisation": {"across c": 3.79, "along c": 3.8}, "birefringence_at_long_wavelengths": 0.008, "birefringence_at_589_nm": 0.009, "abbe_number": null, "onset_of_direct_absorption_at_1_per_μm_eV": 1.45, "onset_above_band_gap_eV": 0.47, "onset_of_direct_absorption_at_10_per_μm_eV": 1.91, "direct_absorption_at_589_nm_per_μm": 18, "efficiency_of_an_ideal_solar_cell_0.5_μm_thick_by_direct_absorption_percent": 20.1}, "structure": {"cell": {"a": 7.489, "c": 31.746}, "sites": [["Mn", "2a", 0, 0, 0], ["Mn", "4f", 0, 0.5, 0.0835], ["Ga", "4e", 0, 0, 0.3305], ["Cr", "8i", 0.2362, 0, 0.7923], ["Cr", "8i", 0.2476, 0, 0.128], ["Cr", "8i", 0.2489, 0, 0.4576], ["Se", "8i", 0.2279, 0, 0.8713], ["Se", "8i", 0.2302, 0, 0.5377], ["Se", "8i", 0.2325, 0, 0.2062], ["Se", "8i", 0.2655, 0, 0.3764], ["Se", "8i", 0.2698, 0, 0.7116], ["Se", "8i", 0.2716, 0, 0.0466]], "relaxed_in": "r²SCAN", "starting_structure": "a guess, made by putting other elements into another crystal's structure, and relaxing or resizing it with learned potentials"}, "ground_state": {"method": "r²SCAN", "program": "dft", "energy_above_hull_meV_per_atom": 1, "magnetic_order": "ferromagnetic", "kind_of_order_is_decided_in_this_method": false}, "notes_on_the_results": {"notes": ["Every transition is moved up by 0.48 eV, which makes the least direct gap 1.19 eV, as in HSE06. The band gap in HSE06 is 0.98 eV, and without phonons nothing is absorbed between the two. The calculated cell is nearly 3 copies of a smaller one, whose bands it folds together, so the least direct gap here may be an indirect gap of that smaller cell.", "The transition across r²SCAN's least direct gap, at the zone-boundary point k = (0, 0, 1) in this cell's folded zone, is forbidden or nearly so: its Kane energy 2|p|²/m is under 0.01 eV. The first transition at that point whose mean Kane energy is 1 eV or more lies 1.12 eV higher.", "Up to 8 eV, the mean ε₂, smoothed by 0.1 eV, has a peak of 9.6 at 3.9 eV.", "Light of 589 nm lies above the direct gap, so the index there is the real part of a complex one, which we haven't tested and which can change fast with the wavelength. The mean index doesn't rise from 656 nm to 486, where it is 3.78 and 3.43, so it has no Abbe number.", "Sunlight (AM1.5G) offers 49.1 mA/cm² above the band gap of 0.98 eV, of which a film 500 nm thick on a mirror, with no reflection at its front, absorbs 31.9 by direct transitions. With only the radiative loss of a perfect absorber with that gap, a film's efficiency would be 20.1%.", "The remaining notes are on the crystal's structure and ground state.", "The magnetic order is undecided, since the lowest states are too close to rank with confidence.", "The gap depends on the order: in r²SCAN and on the same k-points, another state, with opposed spins and no net moment, has a gap that is 0.25 eV wider.", "Without a U, the gap in r²SCAN of a compound with moments on an open d shell can be several times too narrow."]}, "run_times": {"this_property": ["HSE06 single point with band energies, 2 runs (41 atoms, 9 k-points, bands at 3 k-points, spin-polarised): 3.3 to 3.4 min each on 32 vCPUs (Intel Xeon).", "PBEsol+U single point, 6 runs (41 atoms, 9 k-points, spin-polarised): 53 s to 1.8 min each on 4 vCPUs (Intel Xeon), summing to 8.7 min.", "PBEsol+U search for the lowest filling of the orbitals (41 atoms, 9 k-points, spin-polarised, light settings): 8.3 min on 4 vCPUs (Intel Xeon).", "r²SCAN single point with independent-particle optics (41 atoms, 64 k-points, 579 bands, k·p interpolation between the k-points, spin-polarised): 7.4 min on 16 vCPUs (Intel Xeon).", "r²SCAN single point with independent-particle optics (41 atoms, 64 k-points, 1 k-point for the optics, 133 empty bands, spin-polarised): 8.9 min on 16 vCPUs (Intel Xeon).", "Together these used 9.0 vCPU-hours."]}}